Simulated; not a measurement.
{"formula": "CrNbF6", "space_group": "I4/mmm", "property": "surface energy and band edges", "of": {"face": "(0 0 1)", "termination": "F, with CrNbF4 at 1.91 Å beneath it as cut"}, "method": {"name": "r²SCAN+U (U = 1 eV on Cr) on a slab, with HSE06 for the band edges that are marked so", "program": "dft", "known_error": "Magnets with a gap are untested, and on ten faces of other crystals ionisation energies were on average 0.8 eV too low in r²SCAN and 0.4 eV off in HSE06, and up to 1.7 and 1.1 too low. No slab in those tests had a U."}, "notes": ["The slab was started in the crystal's magnetic order, and no other was tried at the face.", "The moments are sizes, for each element's outermost atoms, however deep those lie. Each is within a sphere whose radius is about 0.4 of its atom's shortest bond, so a change in that bond at the face changes the value by that alone.", "The cut breaks 6.2 Cr–F (2.39 Å) bonds per nm², for the two new faces together.", "In the slab's middle, the orbitals that have a U started from the crystal's own filling. Near its faces they went on from a thinner slab's, which had started from that too. The free atoms were slightly shaken. The outer ions' other fillings weren't searched, and one may lie lower.", "The slab is bare and stoichiometric. A learned potential (PET-OMat) chose its cut and starting positions, from which r²SCAN+U relaxed it, with its middle held. A reconstruction may have been missed.", "The remaining notes are on the crystal's structure and ground state.", "A real form can lie above another if it is made at high pressure or temperature. DFT can also misrank two forms, as r²SCAN puts rutile above anatase, and hcp Co above bcc.", "r²SCAN+U can choose the wrong magnetic order, or give one to a crystal that really has none."], "caution": "Some of these results are doubtful; see the notes after them.", "structure": {"cell": {"a": 5.659, "c": 8.593}, "sites": [["Cr", "2a", 0, 0, 0], ["Nb", "2b", 0, 0, 0.5], ["F", "4e", 0, 0, 0.2776], ["F", "8h", 0.2474, 0.2474, 0]], "relaxed_in": "r²SCAN+U (U = 1 eV on Cr)", "starting_structure": "a calculated one from the Materials Project", "slab": {"atoms": 48, "thickness_A": 25.8, "surface_cell": {"a": 5.66, "b": 5.66, "gamma": 90.0}}}, "values": {"surface_energy_J_per_m2": 0.11, "ionisation_energy_eV": 5.04, "electron_affinity_eV": 4.11, "ionisation_energy_hse06_eV": 6.09, "electron_affinity_hse06_eV": 3.6, "gap_at_face_eV": 0.93, "tensile_surface_stress_averaged_over_directions_N_per_m": 1.2, "outer_atoms_move_out_from_slab_middle_A": {"F": -0.04}, "moment_within_spheres_of_topmost_atoms_μB": {"Cr": 3.07, "Nb": 0.43}, "their_moment_within_spheres_in_the_crystal_μB": {"Cr": 3.11, "Nb": 0.46}}, "ground_state": {"method": "r²SCAN+U", "program": "dft", "energy_above_hull_meV_per_atom": 41, "magnetic_order": "antiferromagnetic"}, "notes_on_the_results": {"notes": ["The face is weakly bound and r²SCAN+U lacks long-range dispersion forces, so its surface energy may be too low.", "In HSE06 the crystal and the slab may have their open shells in different states, so its band edges are less sure.", "The remaining notes are on the crystal's structure and ground state.", "Another structure of this formula, one built by analogy with a form of NbVF₆, in space group P-1, lies 9 meV per atom below the crystal.", "The crystal has moments on Nb, which has no U, and in our tests on such compounds the gap in r²SCAN+U was typically a third of HSE06's."]}, "run_times": {"this_property": ["The learned potential PET-OMat, first guess at the structure, which DFT may not use (16 atoms): 9 s on 4 vCPUs (AMD EPYC).", "The learned potential PET-OMat, screening and relaxations of candidate slabs, 3 runs (at most 96 atoms): from 2.5 min (1 face) to 13 min (12 faces) on 16 vCPUs (AMD EPYC), summing to 20 min.", "r²SCAN+U relaxation in a fixed cell, 9 runs (spin-polarised): from 72 s (16 atoms, 100 k-points, 8 steps) to 15 min (96 atoms, 6 k-points, cell with vacuum, 11 steps) on 16 vCPUs, summing to 49 min.", "r²SCAN+U single point, 2 runs (16 atoms, spin-polarised): 17 s (100 k-points) and 32 s (144 k-points) on 4 vCPUs (AMD EPYC).", "r²SCAN+U single point, 9 runs (spin-polarised): from 24 s (32 atoms, 9 k-points, cell with vacuum) to 15 min (96 atoms, 21 k-points, cell with vacuum) on 16 vCPUs (AMD EPYC), summing to 26 min.", "r²SCAN+U single point with band energies, 2 runs (spin-polarised, cell with vacuum): 2.5 min (48 atoms, 25 k-points, bands at 38 k-points) and 5.3 min (80 atoms, 16 k-points, bands at 20 k-points) on 16 vCPUs (AMD EPYC).", "r²SCAN+U single point with band energies, 2 runs (16 atoms, bands at 1 k-point, spin-polarised): 9 s (32 k-points) and 13 s (64 k-points) on 4 vCPUs (AMD EPYC).", "HSE06 single point with band energies (16 atoms, 32 k-points, bands at 2 k-points, spin-polarised): 25 s on 16 vCPUs (AMD EPYC).", "HSE06 single point, 2 runs (spin-polarised, cell with vacuum): 22 min (32 atoms, 9 k-points) and 71 min (48 atoms, 4 k-points) on 16 vCPUs (AMD EPYC).", "Together these used 53 vCPU-hours.", "These runs were for 3 cuts of its faces together."]}}